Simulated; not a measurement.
{"material": "amorphous Ge₁₈S₅₈Se₂₄", "nominal_atomic_percent": {"Ge": 18.0, "S": 58.0, "Se": 24.0}, "how_its_cells_were_made": "A learned potential (a NEP) cooled 6 melts of about 100 atoms (starting temperature 1200 K) at 0.7 K/ps, under 0.3 GPa, and another, PET-MAD, annealed them. VASP, in r²SCAN+rVV10 without spin, then relaxed each glass's atoms and volume at 0 K. The melts were cooled under a load, which was chosen to bring six trial glasses near their measured densities. So fast a quench leaves more disorder than a real glass has, and the composition may really crystallise or unmix.", "cell": "Number 4 of 6. One cell's values scatter about the glass's.", "atoms_in_the_cell": {"Ge": 18, "S": 58, "Se": 24}, "structure": {"method": "A learned potential's quench, last relaxed in r²SCAN+rVV10 by our DFT code.", "cubic_cell_side_angstrom": 14.115, "positions_angstrom": {"Ge": [[3.01, 0.57, 12.3], [11.28, 13.09, 0.49], [8.46, 3.85, 10.98], [4.12, 3.92, 4.75], [11.77, 5.91, 13.73], [8.21, 6.12, 13.63], [7.58, 8.14, 2.25], [4.51, 9.14, 0.69], [3.03, 11.22, 12.61], [1.7, 10.98, 7.26], [5.98, 1.72, 10.62], [6.5, 1.95, 3.85], [9.8, 1.91, 4.99], [8.13, 11.99, 7.75], [0.34, 14.07, 0.77], [1.1, 12.78, 10.12], [10.57, 5.07, 5.99], [6.24, 4.76, 1.98]], "S": [[6.81, 3.49, 9.55], [1.66, 4.26, 10.75], [0.77, 9.05, 2.39], [2.78, 12.16, 8.85], [10.24, 11.31, 8.01], [8.14, 12.82, 1.42], [13.85, 9.21, 4.1], [10.87, 8.6, 2.37], [2.35, 0.72, 0.35], [8.32, 0.1, 8.03], [5.26, 7.43, 9.03], [6.44, 0.74, 7.47], [2.35, 7.62, 2.69], [12.8, 0.1, 13.38], [7.03, 2.69, 1.82], [13.38, 13.05, 8.86], [12.69, 4.88, 11.98], [10.1, 3.18, 3.19], [7.53, 11.53, 5.64], [2.26, 8.92, 7.24], [12.31, 9.02, 9.81], [3.76, 9.39, 11.61], [5.18, 0.33, 9.05], [12.38, 5.7, 8.83], [11.71, 8.08, 13.22], [7.74, 0.83, 11.71], [10.37, 3.24, 9.96], [8.35, 6.07, 11.42], [5.7, 9.31, 2.56], [2.95, 7.47, 0.76], [2.39, 2.69, 8.03], [6.28, 3.64, 5.26], [6.14, 5.4, 13.98], [7.56, 6.1, 3.2], [11.36, 4.65, 3.92], [1.33, 0.77, 10.87], [0.57, 4.14, 0.66], [0.86, 3.8, 8.93], [4.31, 12.93, 11.95], [13.33, 1.19, 4.78], [4.57, 0.85, 3.53], [9.17, 9.34, 3.32], [3.86, 4.09, 7.9], [9.46, 6.99, 6.34], [2.26, 11.83, 5.24], [9.38, 3.3, 6.69], [3.33, 11.07, 0.71], [6.26, 6.37, 7.61], [7.07, 9.54, 5.67], [8.09, 0.54, 4.53], [4.75, 6.22, 10.66], [9.88, 4.95, 0.42], [12.63, 5.13, 6.86], [8.26, 8.27, 0.1], [12.25, 12.56, 2.46], [10.43, 11.24, 13.67], [6.88, 11.19, 9.46], [8.15, 2.54, 12.77]], "Se": [[8.46, 6.59, 8.24], [13.48, 5.9, 1.29], [3.93, 4.74, 2.55], [0.2, 12.01, 1.88], [5.67, 9.1, 12.73], [1.01, 3.13, 2.53], [2.54, 6.3, 10.79], [13.46, 11.21, 7.62], [11.69, 2.95, 11.7], [4.4, 11.67, 5.67], [10.9, 8.01, 11.13], [13.31, 1.52, 2.49], [13.73, 7.39, 9.19], [0.75, 11.38, 12.04], [12.14, 7.73, 3.96], [4.42, 2.45, 12.26], [9.5, 0.43, 1.04], [3.23, 5.48, 6.26], [8.5, 10.07, 10.54], [8.26, 11.83, 13.6], [11.5, 0.22, 5.37], [10.26, 11.59, 10.22], [4.72, 9.36, 6.34], [3.24, 1.71, 5.08]]}}, "density": {"method": "The volume that VASP's r²SCAN+rVV10 gave after the learned potential's quench.", "known_error": "It was about 4% under the measured density in 32 chalcogenide glasses and films.", "g_per_cm3": 2.99}, "thermal_conductivity": {"method": "Calculated by the harmonic theory of Allen and Feldman, in r²SCAN+rVV10 without spin, by our plane-wave PAW DFT code. That relaxed the cell's atoms again at its volume, to 0.003 eV/Å, and found its force constants by perturbation theory, at 300 eV and Γ. They were interpolated to 4×4×4 wavevectors. The long-ranged forces of the Born charges are left out in this cell, where the filled and empty levels at that k-point, which may be a defect's, lie within 0.5 eV, and the levels there are smeared by 0.05 eV. A mode's diffusivity sums its couplings to the others by the heat flux, and we gave that sum's delta function a Gaussian's standard deviation of 0.54 meV, which is four spacings of the lower half of the modes. The modes have Bose–Einstein statistics, and the structure is frozen at every temperature. Anharmonicity, the long free paths of sound waves, any electrons' heat and a film's interfaces are left out.", "known_error": "It usually reads low, and it failed its check on changes. For about 35 chalcogenide glasses and films at room temperature, it gave a median of about 0.75 of the measured value, and 0.6 to 1.15 for eight in ten. Most bulk selenides read about 0.7, as did Ge₂Sb₂Te₅, the best-measured film, while one laboratory's films and two Te-rich glasses mostly read high. It followed the changes among bulk Ge–Ga–Se glasses, but among like tellurides it did worse than assuming none. Other temperatures are unchecked, and many such glasses soften or crystallise below 600 K.", "at_300_k_w_per_m_k": 0.143, "along_x_y_and_z_at_300_k_w_per_m_k": [0.184, 0.126, 0.121], "by_temperature_w_per_m_k": {"100 K": 0.125, "150 K": 0.135, "200 K": 0.139, "250 K": 0.142, "300 K": 0.143, "400 K": 0.145, "500 K": 0.146, "600 K": 0.146}}, "run_times": ["r²SCAN+rVV10 relaxation, perturbation theory and Allen–Feldman sums in our DFT code (100 atoms): 723 s on 16 vCPUs (AMD EPYC)."]}